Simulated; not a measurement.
{"material": "amorphous SiO₂/largely crystalline HfO₂ with an oxide layer of 50% Ba and 50% Dy", "family": "dipole layers between amorphous silica and largely crystalline hafnia", "design": {"dopant": "Dy", "codopant": "Ba", "share": 50}, "added_cations_1e14_per_cm2": {"Ba": 3.63, "Dy": 3.63}, "method": "Learned potentials made this structure. NEP89 quenched the two films, and PET-MAD relaxed them, and then, with every mass set to 25 u, melted the middle of the stack at 5000 K, held it at 3200 K for 4.5 ps, cooled it to 1400 K in 9 ps and then to 100 K, and relaxed it. r²SCAN in our DFT code at 500 eV (PAW, Γ point, dipole correction) then relaxed it for up to 12 steps, towards 0.12 eV/Å. Atoms tagged 0 stayed where the potentials put them, and those tagged 2 moved as one body. The undoped stacks' and crystalline oxides' values were calculated beforehand in our DFT code, with the same PAW files. A threshold shift is the vacuum step of a blank, which is the same stack with a layer of HfO₂, less this stack's. The learned potential is poor for open 4f shells, so it melted Y in place of Dy, and only the DFT relaxation tells the two apart. There Dy is trivalent, with its 4f electrons held in the core, so their levels are left out of the gap.", "check_against_measurements": "This method missed its check: for six elements, differences between mean shifts were 0.32 V off, where 0.25 was allowed and predicting no change gives 0.44. That supports a large change's direction, and not its size. The other quantities are unchecked. No measured shift was compared for Ba. Measured with Dy alone, in other stacks: about −0.25 V from a 1 nm cap, of which an unknown share reached the interface (Van Elshocht et al., Journal of Vacuum Science and Technology B 27, 209, 2009).", "limits": "There is no silicon channel, gate metal or fixed charge, and the layer was put at the interface by hand. The potentials have no explicit long-range electrostatics. PET-MAD's energies favour large dipoles more than r²SCAN's do, so it probably exaggerates differences between layers. The slab's free faces can set its gap. The melt's height is fixed by an assumed volume for each oxide, which the added thickness mostly repeats.", "note": "This is one small glass. Its step scatters from glass to glass by 0.6 to 1.2 V, depending on the layer, so only the mean of many is a prediction. A state's shares are as our DFT code divides it among the atoms, and another division would give other shares.", "caution": "Some of these results are doubtful; see the notes after them.", "zero_of_the_shifts": "The blank only adds HfO₂ to HfO₂, which should shift nothing, yet its vacuum step lies 0.26 ± 0.05 V from that of the stack with no layer, for an unknown cause. So the zero of these shifts is unsure by about that much, and those from the blank were mostly more negative than the measured ones.", "threshold_shift_of_all_cells_V": {"mean": -0.98, "standard_error": 0.08, "cells": 128, "mean_from_the_stack_with_no_layer": -0.715}, "r2SCAN": {"vacuum_step_hafnia_less_silica_eV": -0.662, "slab_gap_eV": 4.13, "highest_filled_state_shares": {"O": 0.95, "Si": 0.0, "Hf": 0.04, "Dy": 0.0, "Ba": 0.01}, "lowest_empty_state_shares": {"O": 0.38, "Si": 0.0, "Hf": 0.62, "Dy": 0.0, "Ba": 0.0}, "threshold_shift_V": -0.428, "largest_force_left_eV_per_angstrom": 0.108, "dopants": {"Ba": {"effective_coordination_number": 5.89, "oxygen_bond_angstrom": 2.684, "share_of_its_oxygens_on_Si": 0.64, "share_of_its_oxygens_on_Hf": 0.41}, "Dy": {"effective_coordination_number": 5.19, "oxygen_bond_angstrom": 2.22, "share_of_its_oxygens_on_Si": 0.37, "share_of_its_oxygens_on_Hf": 0.58}}, "Si_O_Si_bridges": 42, "oxygens_on_one_Si": 12, "O_O_bonds": 0}, "structure_from_the_learned_potentials": {"cell_angstrom": [10.5, 10.5, 30.0], "elements": "O O O Si O O Si Si O O O O O O Si O O Si Si O O O Si O O Si Si Si Si O O O Si Si O O O O O O O O O Si O Si O O O O O O Si Si Si O Si O Si O Si O O Si O Si Si O O O O O O O Hf Hf O O O Hf O O O Hf O Hf Hf O O O O Hf O Hf O O Hf O Hf O Hf O O Hf O Hf O O O O O O Hf O O O O Hf Hf Hf O O O O O Hf O Hf O O O Hf Hf Hf O O Hf O Hf O O O O O Dy O O Dy Dy Ba O Ba O O Ba O O O Ba O O Dy", "tags": "010101000100110001111001111100000010100001110011001100111000000011110011212111122111122221111111211112222122122221112211222111121211211221221121111111111111111111", "positions_angstrom": [[1.491, 1.993, 9.077], [2.12, 4.2, 10.463], [9.067, 2.102, 5.572], [7.079, 0.211, 13.3], [9.126, 8.83, 7.729], [5.887, 4.147, 16.788], [10.117, 4.784, 8.453], [3.852, 3.66, 6.74], [1.049, 8.034, 7.796], [5.608, 8.668, 9.849], [8.272, 7.332, 5.729], [5.706, 0.946, 8.298], [7.177, 2.1, 10.104], [0.376, 10.145, 9.279], [5.2, 6.271, 7.355], [8.322, 10.027, 5.534], [3.523, 3.583, 8.3], [0.578, 1.052, 10.03], [4.44, 4.808, 16.87], [0.472, 4.197, 12.632], [9.892, 7.793, 12.883], [2.605, 4.09, 5.828], [10.39, 8.672, 8.732], [1.341, 1.069, 11.492], [1.157, 6.364, 11.508], [8.357, 2.139, 11.249], [6.774, 9.028, 10.92], [0.814, 4.8, 11.211], [1.323, 4.971, 6.203], [8.034, 4.657, 5.925], [4.728, 7.453, 6.349], [4.507, 6.543, 8.802], [7.152, 0.854, 9.05], [3.943, 8.838, 6.645], [3.344, 7.906, 10.725], [4.949, 4.838, 6.651], [10.115, 4.764, 10.055], [9.481, 3.463, 7.749], [6.614, 1.457, 5.853], [8.233, 0.871, 7.83], [0.058, 4.29, 5.463], [7.596, 10.079, 9.952], [2.937, 1.989, 13.468], [4.224, 8.031, 9.416], [1.112, 4.947, 7.831], [1.286, 8.006, 6.183], [9.685, 1.748, 10.408], [3.578, 2.134, 10.73], [4.82, 10.1, 6.218], [6.773, 6.34, 7.616], [8.282, 3.536, 11.968], [10.072, 7.844, 10.08], [9.26, 3.594, 6.132], [5.319, 1.043, 6.708], [2.714, 2.98, 9.591], [3.273, 7.947, 13.372], [2.904, 1.316, 12.005], [9.29, 6.03, 7.814], [9.034, 8.709, 6.104], [0.013, 8.662, 5.455], [8.076, 6.075, 6.732], [2.578, 8.879, 5.795], [1.52, 6.485, 5.706], [8.101, 0.973, 6.208], [7.431, 7.729, 11.524], [2.913, 8.737, 12.052], [0.255, 7.704, 11.554], [1.307, 8.936, 11.793], [3.565, 8.89, 8.224], [4.25, 2.17, 6.312], [6.194, 9.923, 12.172], [8.257, 0.998, 12.441], [6.87, 5.321, 23.838], [2.763, 9.407, 17.948], [4.158, 5.558, 23.938], [5.348, 7.687, 18.22], [10.095, 8.956, 18.14], [3.21, 9.424, 21.834], [9.827, 0.187, 16.248], [4.275, 1.656, 23.978], [8.182, 0.207, 23.98], [2.035, 0.134, 15.273], [4.272, 1.355, 16.56], [1.138, 9.689, 16.832], [7.82, 9.649, 14.27], [6.94, 7.249, 23.152], [1.376, 3.514, 22.369], [5.236, 7.271, 24.371], [10.456, 3.439, 23.958], [8.094, 10.022, 19.359], [9.883, 2.296, 18.822], [9.918, 6.707, 17.166], [7.823, 1.298, 17.366], [9.831, 2.127, 16.752], [8.227, 1.247, 21.632], [6.034, 9.437, 17.26], [9.532, 9.029, 23.774], [8.267, 7.868, 16.538], [2.35, 5.506, 19.293], [8.942, 5.23, 18.161], [1.261, 1.806, 19.517], [7.999, 8.007, 24.545], [8.285, 6.131, 22.007], [9.148, 5.058, 23.532], [5.665, 1.905, 22.545], [4.492, 0.501, 18.451], [2.689, 2.065, 22.896], [4.868, 5.345, 22.124], [6.686, 6.815, 19.285], [2.304, 4.971, 23.375], [2.953, 10.448, 24.138], [8.457, 8.962, 22.063], [6.36, 3.827, 22.39], [1.455, 1.558, 17.513], [1.826, 7.077, 20.72], [1.793, 3.652, 20.293], [10.231, 6.718, 24.018], [4.148, 8.885, 23.608], [8.169, 5.732, 19.894], [8.174, 9.737, 17.333], [4.605, 3.606, 24.453], [5.466, 10.466, 24.098], [7.993, 3.245, 23.436], [0.664, 2.859, 15.366], [0.904, 10.098, 20.376], [9.605, 9.049, 20.2], [3.024, 0.892, 19.782], [9.36, 1.75, 23.315], [4.805, 9.26, 19.528], [0.18, 0.301, 23.925], [1.185, 5.936, 17.859], [2.545, 2.161, 15.525], [6.802, 0.065, 22.472], [2.863, 8.801, 19.929], [9.787, 5.892, 15.332], [2.851, 7.299, 23.834], [1.662, 0.169, 22.404], [3.681, 7.066, 19.188], [1.268, 6.776, 22.626], [5.773, 8.72, 22.205], [0.388, 1.779, 21.717], [0.082, 5.081, 21.99], [0.81, 8.745, 22.741], [5.759, 1.632, 19.261], [8.288, 7.405, 14.282], [7.324, 3.936, 20.644], [6.102, 1.152, 14.143], [9.172, 4.202, 13.956], [7.81, 1.936, 19.571], [10.464, 10.428, 13.624], [3.481, 10.28, 12.121], [4.47, 9.608, 14.931], [4.626, 6.467, 16.701], [7.513, 5.591, 13.607], [1.895, 6.022, 14.596], [3.423, 4.085, 15.747], [9.575, 7.164, 19.913], [0.824, 8.012, 15.944], [6.645, 5.384, 11.325], [3.711, 4.506, 18.301], [8.484, 2.829, 15.428], [6.409, 2.299, 16.016]]}, "structure_after_r2SCAN": {"cell_angstrom": [10.5, 10.5, 30.0], "elements": "O O O Si O O Si Si O O O O O O Si O O Si Si O O O Si O O Si Si Si Si O O O Si Si O O O O O O O O O Si O Si O O O O O O Si Si Si O Si O Si O Si O O Si O Si Si O O O O O O O Hf Hf O O O Hf O O O Hf O Hf Hf O O O O Hf O Hf O O Hf O Hf O Hf O O Hf O Hf O O O O O O Hf O O O O Hf Hf Hf O O O O O Hf O Hf O O O Hf Hf Hf O O Hf O Hf O O O O O Dy O O Dy Dy Ba O Ba O O Ba O O O Ba O O Dy", "tags": "010101000100110001111001111100000010100001110011001100111000000011110011212111122111122221111111211112222122122221112211222111121211211221221121111111111111111111", "positions_angstrom": [[1.491, 1.993, 9.077], [2.157, 4.189, 10.468], [9.067, 2.102, 5.572], [6.902, 0.39, 13.217], [9.126, 8.83, 7.729], [5.698, 4.36, 16.618], [10.117, 4.784, 8.453], [3.852, 3.66, 6.74], [1.049, 8.034, 7.796], [5.646, 8.605, 9.824], [8.272, 7.332, 5.729], [5.706, 0.946, 8.298], [7.144, 2.131, 10.047], [0.346, 10.15, 9.274], [5.2, 6.271, 7.355], [8.322, 10.027, 5.534], [3.523, 3.583, 8.3], [0.54, 1.071, 10.007], [4.214, 4.935, 16.629], [0.443, 4.225, 12.6], [9.819, 7.693, 12.784], [2.605, 4.09, 5.828], [10.39, 8.672, 8.732], [1.291, 1.079, 11.464], [1.19, 6.367, 11.42], [8.314, 2.241, 11.186], [6.714, 9.105, 10.938], [0.838, 4.796, 11.19], [1.323, 4.971, 6.203], [8.034, 4.657, 5.925], [4.728, 7.453, 6.349], [4.507, 6.543, 8.802], [7.152, 0.854, 9.05], [3.943, 8.838, 6.645], [3.344, 7.924, 10.711], [4.949, 4.838, 6.651], [10.143, 4.75, 10.041], [9.481, 3.463, 7.749], [6.614, 1.457, 5.853], [8.233, 0.871, 7.83], [0.058, 4.29, 5.463], [7.596, 10.077, 9.946], [2.892, 2.064, 13.364], [4.227, 8.031, 9.41], [1.112, 4.947, 7.831], [1.286, 8.006, 6.183], [9.643, 1.763, 10.382], [3.576, 2.081, 10.671], [4.82, 10.1, 6.218], [6.773, 6.34, 7.616], [8.246, 3.682, 11.801], [10.014, 7.804, 10.03], [9.26, 3.594, 6.132], [5.319, 1.043, 6.708], [2.716, 2.966, 9.579], [3.141, 7.979, 13.342], [2.856, 1.322, 11.952], [9.29, 6.03, 7.814], [9.034, 8.709, 6.104], [0.013, 8.662, 5.455], [8.076, 6.075, 6.732], [2.578, 8.879, 5.795], [1.52, 6.485, 5.706], [8.101, 0.973, 6.208], [7.33, 7.87, 11.704], [2.821, 8.747, 12.005], [0.221, 7.651, 11.49], [1.228, 8.924, 11.688], [3.565, 8.89, 8.224], [4.25, 2.17, 6.312], [6.062, 10.111, 12.042], [8.14, 1.154, 12.416], [6.56, 5.363, 23.522], [2.5, 9.465, 17.672], [3.847, 5.6, 23.622], [5.068, 7.78, 17.966], [9.804, 9.076, 17.85], [2.892, 9.451, 21.529], [9.567, 0.326, 15.986], [3.964, 1.697, 23.662], [7.871, 0.248, 23.664], [1.782, 0.256, 15.036], [4.004, 1.473, 16.369], [0.86, 9.821, 16.598], [7.562, 9.796, 14.22], [6.629, 7.29, 22.836], [1.065, 3.556, 22.053], [4.926, 7.313, 24.055], [10.145, 3.48, 23.641], [7.79, 10.102, 19.044], [9.607, 2.368, 18.575], [9.6, 6.83, 17.013], [7.538, 1.408, 17.103], [9.556, 2.252, 16.515], [7.937, 1.271, 21.322], [5.739, 9.55, 17.015], [9.222, 9.07, 23.457], [7.939, 7.932, 16.329], [2.071, 5.57, 19.001], [8.692, 5.241, 17.894], [0.97, 1.865, 19.261], [7.688, 8.048, 24.229], [7.974, 6.173, 21.691], [8.838, 5.1, 23.216], [5.355, 1.946, 22.229], [4.212, 0.576, 18.232], [2.378, 2.106, 22.58], [4.558, 5.387, 21.807], [6.397, 6.863, 18.997], [1.993, 5.012, 23.059], [2.642, 10.489, 23.821], [8.147, 9.003, 21.747], [6.049, 3.868, 22.074], [1.193, 1.625, 17.266], [1.485, 7.12, 20.392], [1.505, 3.721, 19.992], [9.921, 6.76, 23.702], [3.837, 8.926, 23.291], [7.861, 5.757, 19.596], [7.886, 9.85, 17.002], [4.295, 3.647, 24.136], [5.155, 10.507, 23.782], [7.682, 3.287, 23.12], [0.422, 3.03, 15.2], [0.598, 10.146, 20.06], [9.284, 9.126, 19.889], [2.732, 0.961, 19.56], [9.049, 1.792, 22.998], [4.51, 9.322, 19.273], [-0.13, 0.342, 23.609], [0.949, 6.098, 17.552], [2.305, 2.27, 15.352], [6.491, 0.107, 22.156], [2.565, 8.83, 19.641], [9.531, 6.013, 15.181], [2.541, 7.34, 23.517], [1.351, 0.21, 22.088], [3.427, 7.112, 18.95], [0.957, 6.817, 22.31], [5.462, 8.761, 21.888], [0.081, 1.824, 21.396], [-0.24, 5.122, 21.661], [0.499, 8.786, 22.425], [5.465, 1.731, 19.009], [8.07, 7.473, 14.079], [7.027, 3.971, 20.339], [5.878, 1.347, 13.962], [9.06, 4.312, 13.836], [7.528, 1.999, 19.291], [10.27, 10.356, 13.456], [3.398, 10.28, 12.078], [4.28, 9.755, 14.78], [4.299, 6.592, 16.438], [7.319, 5.624, 13.479], [1.689, 6.156, 14.593], [3.266, 4.16, 15.493], [9.229, 7.247, 19.494], [0.464, 8.218, 15.63], [6.493, 5.459, 11.268], [3.439, 4.592, 18.025], [8.206, 2.964, 15.221], [6.129, 2.481, 15.834]]}, "notes_on_the_results": {"known_limit": "Where our DFT code holds a lanthanide's 4f shell in the core, it uses pslibrary's PAW files with an added f projector. That projector was set by agreement with VASP, so a repeat in VASP isn't wholly independent. "}, "run_times": ["melt and quench of 2 cells with the learned potential PET-MAD, 64 runs (162 atoms): 2,044 to 5,319 s each on 4 vCPUs (AMD EPYC, Intel Xeon).", "r²SCAN relaxation in our DFT code, 128 runs (162 atoms): 120 to 1,355 s each on 16 vCPUs (AMD EPYC, Intel Xeon).", "HSE06 single point in our DFT code, 4 runs (162 atoms): 487 to 841 s each on 16 vCPUs (AMD EPYC)."]}